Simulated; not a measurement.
{"formula": "MgHg2Te3", "space_group": "Cmc2_1", "property": "Raman spectrum", "method": {"name": "harmonic modes at Γ, from force constants by displacements in r²SCAN+rVV10, and Born charges and Raman tensors by perturbation theory in r²SCAN, with Placzek's formula for a powder's areas at 532 nm and 300 K, off resonance", "program": "The DFT code, with our own scripts for the modes, their symmetries and their areas", "known_error": "In our tests on 40 insulators, half of 110 measured Raman lines were met within 1.4%, and nine in ten within 7%; the line of largest area was the one that is measured strongest in 8 of 10 crystals (whose spectra we took from memory), and no efficiency was set against a measured one."}, "notes": ["Strongest means of largest area. Widths aren't calculated, and a narrow line may stand taller.", "Only a few kinds of bond are examined in naming a mode's motion, so it may also stretch others.", "Stability away from Γ wasn't calculated.", "The values leave out spin–orbit coupling.", "The remaining notes are on the crystal's structure and ground state.", "Without spin–orbit coupling, a narrow gap in r²SCAN+rVV10 of a compound of Sb, Te, Hg or Tl can be too wide as well as too narrow.", "With spin–orbit coupling a gap in r²SCAN+rVV10 is usually too narrow, so it needn't be nearer the real one than the gap without."], "caution": "Some of these results are doubtful; see the notes after them.", "structure": {"cell": {"a": 13.738, "b": 7.936, "c": 7.547}, "sites": [["Mg", "4a", 0, 0.1654, 0], ["Hg", "8b", 0.167, 0.3314, 0.4991], ["Te", "4a", 0, 0.1616, 0.3684], ["Te", "8b", 0.1642, 0.3326, 0.8743]], "relaxed_in": "r²SCAN+rVV10", "starting_structure": "a calculated one from the Open Quantum Materials Database"}, "values": {"lines_allowed_by_symmetry": 33, "strongest_line_cm-1": 98, "strongest_line_percent_of_area": 30, "strongest_line_efficiency_1e-9_per_cm_per_sr": 730, "total_efficiency_1e-9_per_cm_per_sr": 2400, "lines": [{"frequency_cm-1": 17, "symmetry": "A1", "area_percent_of_strongest": null, "kinetic_energy_and_motion": "Hg 72%, Te 28%"}, {"frequency_cm-1": 19, "symmetry": "A2", "area_percent_of_strongest": null, "kinetic_energy_and_motion": "Hg 67%, Te 31%"}, {"frequency_cm-1": 25, "symmetry": "B1", "area_percent_of_strongest": null, "kinetic_energy_and_motion": "Hg 82%, Te 18%"}, {"frequency_cm-1": 27, "symmetry": "A2", "area_percent_of_strongest": null, "kinetic_energy_and_motion": "Hg 80%, Te 20%"}, {"frequency_cm-1": 33, "symmetry": "A1", "area_percent_of_strongest": null, "kinetic_energy_and_motion": "Hg 67%, Te 29%"}, {"frequency_cm-1": 34, "symmetry": "B1", "area_percent_of_strongest": null, "kinetic_energy_and_motion": "Hg 65%, Te 30%"}, {"frequency_cm-1": 36, "symmetry": "B2", "area_percent_of_strongest": null, "kinetic_energy_and_motion": "Hg 70%, Te 28%"}, {"frequency_cm-1": 41, "symmetry": "A2", "area_percent_of_strongest": null, "kinetic_energy_and_motion": "Hg 55%, Te 39%"}, {"frequency_cm-1": 46, "symmetry": "B2", "area_percent_of_strongest": null, "kinetic_energy_and_motion": "Hg 51%, Te 42%"}, {"frequency_cm-1": 48, "symmetry": "A1", "area_percent_of_strongest": null, "kinetic_energy_and_motion": "Te 67%, Hg 19%"}, {"frequency_cm-1": 87, "symmetry": "B2", "area_percent_of_strongest": 15, "kinetic_energy_and_motion": "Hg 61%, Te 36%"}, {"frequency_cm-1": 93, "symmetry": "B1", "area_percent_of_strongest": 23, "kinetic_energy_and_motion": "Hg 54%, Te 42%; stretches Hg–Te"}, {"frequency_cm-1": 96, "symmetry": "A2", "area_percent_of_strongest": 44, "kinetic_energy_and_motion": "Te 51%, Hg 44%; stretches Hg–Te"}, {"frequency_cm-1": 98, "symmetry": "A1", "area_percent_of_strongest": 100, "kinetic_energy_and_motion": "Te 56%, Hg 40%; stretches Hg–Te"}, {"frequency_cm-1": 108, "symmetry": "B2", "area_percent_of_strongest": 3, "kinetic_energy_and_motion": "Te 72%, Hg 23%; stretches Hg–Te"}, {"frequency_cm-1": 117, "symmetry": "B2", "area_percent_of_strongest": 8, "kinetic_energy_and_motion": "Te 89%; stretches Hg–Te"}, {"frequency_cm-1": 117, "symmetry": "A1", "area_percent_of_strongest": 71, "kinetic_energy_and_motion": "Te 89%; stretches Hg–Te"}, {"frequency_cm-1": 118, "symmetry": "A2", "area_percent_of_strongest": 7, "kinetic_energy_and_motion": "Te 86%; stretches Hg–Te"}, {"frequency_cm-1": 119, "symmetry": "B1", "area_percent_of_strongest": 2, "kinetic_energy_and_motion": "Te 88%; stretches Hg–Te"}, {"frequency_cm-1": 120, "symmetry": "A1", "area_percent_of_strongest": 4, "kinetic_energy_and_motion": "Te 76%, Hg 23%; stretches Hg–Te"}, {"frequency_cm-1": 127, "symmetry": "A2", "area_percent_of_strongest": 11, "kinetic_energy_and_motion": "Te 80%, Hg 20%; stretches Hg–Te"}, {"frequency_cm-1": 128, "symmetry": "B2", "area_percent_of_strongest": 5, "kinetic_energy_and_motion": "Te 76%, Hg 23%; stretches Hg–Te"}, {"frequency_cm-1": 129, "symmetry": "B1", "area_percent_of_strongest": 4, "kinetic_energy_and_motion": "Te 80%, Hg 19%; stretches Hg–Te"}, {"frequency_cm-1": 134, "symmetry": "A2", "area_percent_of_strongest": 4, "kinetic_energy_and_motion": "Te 81%, Hg 19%; stretches Hg–Te"}, {"frequency_cm-1": 137, "symmetry": "A1", "area_percent_of_strongest": 15, "kinetic_energy_and_motion": "Te 80%, Hg 19%; stretches Hg–Te"}, {"frequency_cm-1": 137, "symmetry": "B1", "area_percent_of_strongest": 6, "kinetic_energy_and_motion": "Te 82%, Hg 18%; stretches Hg–Te"}, {"frequency_cm-1": 137, "symmetry": "B2", "area_percent_of_strongest": "<1", "kinetic_energy_and_motion": "Te 89%; stretches Hg–Te"}, {"frequency_cm-1": 243, "symmetry": "A1", "area_percent_of_strongest": 5, "kinetic_energy_and_motion": "Mg 87%; stretches Mg–Te"}, {"frequency_cm-1": 245, "symmetry": "B1", "area_percent_of_strongest": "<1", "kinetic_energy_and_motion": "Mg 86%; stretches Mg–Te"}, {"frequency_cm-1": 245, "symmetry": "A2", "area_percent_of_strongest": 2, "kinetic_energy_and_motion": "Mg 87%; stretches Mg–Te"}, {"frequency_cm-1": 249, "symmetry": "B2", "area_percent_of_strongest": 1, "kinetic_energy_and_motion": "Mg 87%; stretches Mg–Te"}, {"frequency_cm-1": 250, "symmetry": "A1", "area_percent_of_strongest": 2, "kinetic_energy_and_motion": "Mg 85%; stretches Mg–Te"}, {"frequency_cm-1": 255, "symmetry": "B2", "area_percent_of_strongest": "<1", "kinetic_energy_and_motion": "Mg 92%; stretches Mg–Te"}], "optical_modes_by_where_symmetry_allows_them": {"Raman": "8A2", "Raman and infrared": "9A1 + 7B1 + 9B2"}, "mean_electronic_permittivity": 8.76}, "ground_state": {"method": "r²SCAN+rVV10", "program": "dft", "energy_above_hull_meV_per_atom": 18, "magnetic_order": "none"}, "notes_on_the_results": {"notes": ["Its lines under 50 cm⁻¹ aren't counted among the strongest, in the shares or in the efficiencies. They lie close to the laser's own line, and their areas go nearly as the inverse square of an unsure frequency. As calculated, and in percent of the strongest line above 50 cm⁻¹, those areas are 144 at 17, 72 at 19, 25 at 25, 1 at 27, 198 at 33, 118 at 34, 63 at 36, 147 at 41, 39 at 46 and 514 at 48 cm⁻¹.", "The line at 117 cm⁻¹ is 71% as strong as the strongest, so the calculation's error could make them change places.", "A spectrum might not resolve the strongest and the line at 96.4 cm⁻¹. As one line, they would have an efficiency of 1051 × 10⁻⁹ per cm and steradian, but only vibrations that symmetry makes equal count as one line here.", "In the vibration at 98 cm⁻¹, with the largest move of an atom taken as 0.1 Å, the first-order changes of length include +0.03 to +0.04 Å for Mg–Te (2.78 Å long) and −0.09 to +0.08 Å for Hg–Te (2.82 to 2.84 Å long).", "For the three strongest lines above 50 cm⁻¹, the sites with at least 15% of the kinetic energy are: Te2 (52%) and Hg (40%) in the A1 line at 98 cm⁻¹; Te1 (57%) and Te2 (32%) in the A1 line at 117 cm⁻¹; Te2 (50%) and Hg (44%) in the A2 line at 96 cm⁻¹. An element's sites are numbered in the structure's order.", "With a least direct gap of only 0.75 eV in r²SCAN+rVV10, the Raman strengths are rough, and in our test a gap of 1.2 eV gave ZnO the wrong strongest line. They grow fast as a gap narrows, so any error in the gap shows in them, and a laser of 2.33 eV that is near the real gap, or above it, gives other strengths, by resonance.", "The lowest frequency is too near zero to tell whether the crystal would distort, since for such a vibration a real one under 20 cm⁻¹ can't be told from an imaginary one.", "Polar modes are given at their transverse frequencies, with only the Raman area that is scattered within about 15 cm⁻¹ of those. Their longitudinal and oblique waves scatter at other frequencies, up to 262 cm⁻¹, and are left out of the lines, the total and the shares."]}, "run_times": {"this_property": ["r²SCAN+rVV10 finite-difference Γ-point phonons with their ground state (12 atoms, 90 k-points): 7.8 min on 16 vCPUs (Intel Xeon).", "r²SCAN DFPT permittivity and Born charges with their ground state (12 atoms, 90 k-points, further k-points of its own for the field's response): 1.9 min on 16 vCPUs (AMD EPYC).", "r²SCAN DFPT Raman tensors and χ⁽²⁾ with their ground state (12 atoms, 3×3×3 k-mesh, 6×6×6 k-mesh for the density and further k-points of its own for the field's response): 36 min on 16 vCPUs (Intel Xeon).", "Together these used 12 vCPU-hours."]}}